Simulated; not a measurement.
{"formula": "Cu6As4S9", "space_group": "P1", "property": "point defect", "of": {"defect": "As on Cu's site", "site": ["Cu", "1a", 0.1327, 0.0503, 0.3971]}, "method": {"name": "r²SCAN supercell at one k-point, searched from several starting structures in PBEsol, corrected for its size, and set against HSE06's band edges", "program": "VASP 6.6.1, with our DFT code for the band edges and the permittivity, and pydefect 0.10.1 for the correction"}, "notes": ["Only the nearest neighbours are listed, so longer bonds may be left out.", "The remaining notes are on the crystal's structure and ground state.", "r²SCAN puts Cu's and Ag's filled d levels too high, so such a compound's gap is typically 0.6 to 1.1 eV too narrow, and can close."], "caution": "Some of these results are doubtful; see the notes after them.", "values": {"host_band_gap_eV": 1.11, "stable_charges": [2, 1], "further_charges_may_be_stable": true, "transition_levels": [{"charges": "+2/+1", "above_valence_band_eV": null, "below_conduction_band_eV": null}], "formation_energy_with_fermi_level_at_valence_band_top_eV": {"+2": 1.21, "+1": null}, "formation_energy_with_fermi_level_in_mid_gap_eV": 2.32, "growth_for_these_energies": {"favours_the_defect": "most", "chemical_potentials_from_elements_at_0_K_eV": {"As": 0.0, "Cu": -0.45}, "in_equilibrium_with": ["the phases into which the crystal would decompose, in its place", "elemental As", "solid As₄S₄ from the Materials Project", "solid Cu₉As₄S₁₂ (structure by analogy)"]}}, "structure": {"cell": {"a": 9.078, "b": 9.07, "c": 9.829, "alpha": 90.11, "beta": 107.75, "gamma": 109.44}, "sites": [["Cu", "1a", 0, 0, 0], ["Cu", "1a", 0.0441, 0.3502, 0.8063], ["Cu", "1a", 0.1327, 0.0503, 0.3971], ["Cu", "1a", 0.3369, 0.4508, 0.5994], ["Cu", "1a", 0.378, 0.7764, 0.4043], ["Cu", "1a", 0.4468, 0.143, 0.1904], ["Cu", "1a", 0.4979, 0.4978, 0.9969], ["Cu", "1a", 0.5759, 0.1692, 0.6014], ["Cu", "1a", 0.647, 0.5259, 0.3848], ["Cu", "1a", 0.6911, 0.9051, 0.1918], ["Cu", "1a", 0.8043, 0.5962, 0.8066], ["Cu", "1a", 0.8518, 0.9369, 0.6099], ["As", "1a", 0.091, 0.6983, 0.6134], ["As", "1a", 0.1764, 0.3894, 0.2177], ["As", "1a", 0.2558, 0.7536, 0.999], ["As", "1a", 0.2811, 0.0657, 0.7817], ["As", "1a", 0.5095, 0.8319, 0.7843], ["As", "1a", 0.756, 0.2549, 1.0007], ["As", "1a", 0.8713, 0.2854, 0.3738], ["As", "1a", 0.9286, 0.6106, 0.2052], ["S", "1a", 0.054, 0.1022, 0.8004], ["S", "1a", 0.0816, 0.4387, 0.5982], ["S", "1a", 0.1313, 0.7963, 0.3941], ["S", "1a", 0.2015, 0.1509, 0.2019], ["S", "1a", 0.2493, 0.4914, 1.0094], ["S", "1a", 0.3359, 0.1976, 0.6002], ["S", "1a", 0.4014, 0.5328, 0.3963], ["S", "1a", 0.4363, 0.8856, 0.2058], ["S", "1a", 0.4889, 0.2433, 0.9887], ["S", "1a", 0.549, 0.5988, 0.7955], ["S", "1a", 0.5932, 0.9258, 0.5995], ["S", "1a", 0.6343, 0.2735, 0.4048], ["S", "1a", 0.6999, 0.6543, 0.1972], ["S", "1a", 0.7409, 0.9893, 0.9866], ["S", "1a", 0.7831, 0.3352, 0.7942], ["S", "1a", 0.8367, 0.6815, 0.5946], ["S", "1a", 0.8799, 0.0429, 0.4027], ["S", "1a", 0.9964, 0.7473, 0.0107]], "relaxed_in": "r²SCAN", "starting_structure": "a measured one from the Crystallography Open Database"}, "ground_state": {"method": "r²SCAN", "program": "our DFT code", "energy_above_hull_meV_per_atom": 32, "magnetic_order": "none"}, "notes_on_the_results": {"notes": ["Charges from +4 to +2 were calculated, in a supercell of 76 atoms whose images lie 10.5 Å apart. There, at one mean-value k-point, away from Γ, VASP relaxed twelve defect structures with PBEsol, and then, with r²SCAN, the best at each charge that the defect held. A relaxation stops, often at its first step in the second functional, once it is predicted to gain under 4 meV more in the first or 8 meV in the second, and that gain is counted. One that runs out of steps may have up to 50 meV left. The size correction (after Kumagai and Oba) uses a static permittivity of 13.0 to 15.3 by axis, from our DFT code's perturbation theory with r²SCAN. That functional gives this crystal a direct gap of only 0.52 eV, so the permittivity is a rough one, from a coarse k-mesh that avoids the points of high symmetry. Of three sites it is on the one that is lowest at a charge of +4, by 0.19 and 0.33 eV in PBEsol. Its other charges were started only there, and on another site its levels may differ. Of the twelve sites that Cu has, only three were calculated.", "Aligned by the mean electrostatic potential, HSE06's valence-band top lies 0.54 eV below r²SCAN's, and its conduction-band bottom 0.07 eV above r²SCAN's, whose gap is 0.50 eV with the supercell's settings. Unless it is said below, a deep level stays put while those edges move, so its depth changes by that edge's shift.", "The level (+2/+1) isn't settled: at a charge of +1, not every starting structure settled in the search for a distortion that traps its electron. It isn't known whether the defect can turn negative.", "At a charge of +2, it has 3 S at 2.31 to 2.39 Å, where Cu had 4 S at 2.30 Å (of which 1 S is now 2.84 Å away).", "These energies put the crystal 32 meV per atom above its competing phases of other formulas, so it is taken as level with them, which narrows the chemical potentials' range or fixes them.", "These further numbers aren't settled. With a calculated band mass of 0.82 free-electron masses, a hydrogen-like model would bind the electron at a charge of +1 by roughly 0.22 eV.", "Whether a charge more negative than +1 is stable isn't known, since that turns on an energy that this method can't give.", "These numbers aren't settled, and are only for information. With the Fermi level at the valence-band top, the formation energy came out at 2.10 eV or less at a charge of +1 and 3.15 eV or less at 0. A bound isn't a run's energy, but that of the next charge with a weakly bound carrier added."], "on_the_method": {"known_error": "This sort of defect wasn't checked systematically, but donors' levels deeper than 0.1 eV were 0.4 eV from measured ones on average, and anion vacancies' 0.6 eV; formation energies were 0.5 eV off for Schottky and Frenkel pairs, nearly all in halides, and a like calculation of neutral oxygen vacancies was 0.8 eV off."}}, "run_times": {"this_property": ["Our DFT code, r²SCAN single point (38 atoms, 18 k-points): 11 s on 16 vCPUs (AMD EPYC).", "Our DFT code, HSE06 single point with band energies (38 atoms, 12 k-points, bands at 3 k-points): 6.2 min on 32 vCPUs (AMD EPYC).", "Our DFT code, r²SCAN single point with band energies (38 atoms, 36 k-points, bands at 4 k-points): 49 s on 16 vCPUs (AMD EPYC).", "Our DFT code, r²SCAN DFPT permittivity and Born charges with their ground state (38 atoms, 12 k-points): 25 min on 16 vCPUs (AMD EPYC).", "Our DFT code, r²SCAN DFPT Γ-point phonons with their ground state (38 atoms, 12 k-points): 8.3 min on 16 vCPUs (AMD EPYC).", "pydefect, finite-size charge corrections, 13 runs: 2 to 3 s each on 4 vCPUs (AMD EPYC), summing to 28 s.", "Its runs, timed or not, include those on the perfect crystal, and any on an element, but not those behind its hull of competing phases."]}}